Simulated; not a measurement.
{"title": "On fluorinated bixbyite Y₂O₃(111), with 3.1 F per nm², one Y atom takes 3 OCH₃ in exchange for the surface's halide", "sort": "ligand exchange", "process": "A model of a step in thermal atomic layer etching. Materials and reagents are varied systematically, so this pair needn't be a known or workable etch.", "surface": "fluorinated bixbyite Y₂O₃(111), with 3.1 F per nm². The reacting atom is one of the top Y atoms, chosen for its bonds to F. It starts with 3 O and 3 F as neighbours, of which no F is terminal.", "notation": "Each energy is that of its equation's right side less the left, so it's negative where energy is released. What isn't in square brackets is a gas.", "series": [{"series": "On fluorides and fluorinated surfaces, a metal atom takes 3 OCH₃ in exchange for the surface's halide", "what_changes": "the surface", "here": "fluorinated bixbyite Y₂O₃(111), with 3.1 F per nm²"}, {"series": "On fluorinated bixbyite Y₂O₃(111), with 3.1 F per nm², one Y atom takes 3 of an anionic ligand in exchange for the surface's halide", "what_changes": "the ligand", "here": "OCH₃"}, {"series": "On fluorinated bixbyite Y₂O₃(111), with 3.1 F per nm², one Y atom takes one OCH₃ after another", "what_changes": "their number", "here": 3}, {"series": "On fluorides and fluorinated surfaces, a metal atom takes as many OCH₃ as its valence", "what_changes": "the surface", "here": "fluorinated bixbyite Y₂O₃(111), with 3.1 F per nm²"}], "method": {"slab": "The slab was cut from the bulk crystal, with 3 trilayers, of which the lowest is held. Some of the top layer's O were each exchanged for two F, at places that were sought with the learned potential PET-MAD and ranked in r²SCAN+rVV10. Its back has the same ending, which is held too. For this record DFT relaxed all but the 43 held atoms of the slab's 126 (Y₄₈O₆₆F₁₂), in a periodic cell of 14.97 by 14.97 Å at 120° (1.94 nm²) that is 27.5 Å high.", "dft": "Plane-wave PAW DFT in our DFT code, with a cutoff of 570 eV (around which the plane waves fade out), the Γ point alone, Gaussian smearing of 0.02 eV and a dipole correction. Each gas is one molecule in a box, at the same cutoff. Structures were converged on r²SCAN+rVV10's own forces, to 0.03 eV/Å unless a doubt says otherwise, by our optimiser, in which a learned potential only chooses the next point. Each energy is then a single point with a search for lower electronic states, magnetic ones included. The values in HSE06-D3(BJ), rev-vdW-DF2, RPBE and ωB97M-V are such single points on r²SCAN+rVV10's structures, and not those methods' own minima or saddles. RPBE has no dispersion term, so can put a state that dispersion binds, as it does a large adsorbed molecule, far too high.", "search": "Each changed surface was searched with the potential PET-MAD-S 1.6, learned from r²SCAN without spin, with D3(BJ) added, in 432 to 528 relaxations from random starts, short hot dynamics, ligands placed anew and hops of anions. Only forms in which every ligand is whole and bonded to the reacting atom, and no other metal atom has moved by over 1.6 Å, were counted. Those counts include a deeper search, from new starts and with more moves of anions, for the surface with 2 OCH₃ on its Y atom and 2 F fewer, the surface with 3 OCH₃ on its Y atom and 3 F fewer and the surface without its Y atom and 3 F. The vacancy was also searched without the limit on moves, which found nothing over 0.1 eV below the given form. More starts were then made from these states' forms and their relatives' (with other ligands, or more or fewer, on this slab or a like one), and most were first relaxed and ranked with a second learned potential. Such a start led DFT to the given form of [the surface without its Y atom and 3 F]. This record's counts and times leave out that ranking, and the starts that weren't kept. Molecules' shapes and spins were searched with the learned potential OrbMol-v2. DFT relaxed the lowest one or few of each, and its own lowest is given. A lower form may exist."}, "known_errors": ["This sort missed our check against the temperatures at which chlorosilanes and TiCl₄ begin to etch fluoride powders, which tests only an order. Over 17 cases, the energy of an atom's whole removal from one flat face in r²SCAN+rVV10 put 28 of 38 like pairs (74%) in the measured order, where the mark was 75% and chance gives 50%. Those cases rest on seven slabs, and no other ligand or sort of surface was tested.", "A search with twice the effort and another seed led DFT to a form of one of the changed surfaces over 0.1 eV lower in 11 of 46 repeated cases (by up to 1.33 eV). Those repeats were made without any deeper search. On halides, slabs with 1.5 to 2.1 times the atoms changed 12 cases' energies by 0.076 eV on average (2.1% of their mean size), and by at most 0.22. VASP, on the same structures and where it found the same total moments, changed 26 cases' energies by 0.035 eV on average (1.3% of their mean size), and by at most 0.18. A finer k-mesh changed 24 cases' energies by 0.007 eV on average (0.2% of their mean size), and by at most 0.08.", "With two or more ligands on the atom, one search alone can miss a far lower form. ", "Molecules and crystals passed our check of the changes between like cases, against measured or tabulated enthalpies, which include the vibrations that these energies lack. r²SCAN+rVV10's mean errors, with their shares of the enthalpies' mean size, were 0.17 eV (5%) for 19 sublimations of halides, 0.10 eV (9%) for 13 gaseous dimers and adducts, 0.31 eV (33%) for 9 gas reactions that each exchange two to four F for Cl (half of it from InF₃ alone) and 0.33 eV (35%) for 4 reactions that form gaseous acetylacetonates. In the first two groups its values mostly lie above the enthalpies. On r²SCAN+rVV10's structures the four shares were 4, 8, 50 and 52% in HSE06-D3(BJ); 11, 10, 39 and 46% in rev-vdW-DF2; 43, 42, 41 and 53% in RPBE; 4, 5, 35 and 24% in ωB97M-V.", "Energies are electronic ones, extrapolated to no smearing, with no zero-point, thermal or entropy terms and no spin–orbit coupling. They hold for this slab and coverage, and the slab's size wasn't varied for this case.", "These are differences between minima. No barrier was calculated, nor any decomposition of the ligands, and each gas is the one written molecule, though some would condense or form larger ones."], "values": [{"quantity": "energy to take up the last ligand from its acid", "definition": "[the surface with 2 OCH₃ on its Y atom and 2 F fewer] + CH₃OH → [the surface with 3 OCH₃ on its Y atom and 3 F fewer] + HF", "eV": {"r²SCAN+rVV10": 0.59, "HSE06-D3(BJ)": 0.49, "rev-vdW-DF2": 0.53, "RPBE": 0.82, "ωB97M-V": 0.53}, "agreement": "The 4 methods with dispersion agree on the sign, and span 0.10 eV, or 17% of r²SCAN+rVV10's value. RPBE, without dispersion, has the same sign as r²SCAN+rVV10."}, {"quantity": "energy for the atom to leave with its ligands", "definition": "[the surface with 3 OCH₃ on its Y atom and 3 F fewer] → [the surface without its Y atom and 3 F] + Y(OCH₃)₃", "eV": {"r²SCAN+rVV10": 8.62, "HSE06-D3(BJ)": 8.54, "rev-vdW-DF2": 7.81, "RPBE": 5.35, "ωB97M-V": 9.01}, "agreement": "The 4 methods with dispersion agree on the sign, and span 1.20 eV, or 14% of r²SCAN+rVV10's value. RPBE, without dispersion, has the same sign as r²SCAN+rVV10."}, {"quantity": "energy for the atom to leave as its plain halide", "definition": "[the starting surface] → [the surface without its Y atom and 3 F] + YF₃", "eV": {"r²SCAN+rVV10": 8.57, "HSE06-D3(BJ)": 8.31, "rev-vdW-DF2": 7.67, "RPBE": 5.84, "ωB97M-V": 8.84}, "agreement": "The 4 methods with dispersion agree on the sign, and span 1.17 eV, or 14% of r²SCAN+rVV10's value. RPBE, without dispersion, has the same sign as r²SCAN+rVV10."}, {"quantity": "energy of the whole removal from this site", "definition": "[the starting surface] + 3 CH₃OH → [the surface without its Y atom and 3 F] + Y(OCH₃)₃ + 3 HF", "eV": {"r²SCAN+rVV10": 10.34, "HSE06-D3(BJ)": 9.97, "rev-vdW-DF2": 9.36, "RPBE": 7.7, "ωB97M-V": 10.57}, "agreement": "The 4 methods with dispersion agree on the sign, and span 1.21 eV, or 12% of r²SCAN+rVV10's value. RPBE, without dispersion, has the same sign as r²SCAN+rVV10."}, {"quantity": "energy to take up the last ligand from another reagent", "definition": "[the surface with 2 OCH₃ on its Y atom and 2 F fewer] + Si(CH₃)₃(OCH₃) → [the surface with 3 OCH₃ on its Y atom and 3 F fewer] + SiF(CH₃)₃", "eV": {"r²SCAN+rVV10": 0.04, "HSE06-D3(BJ)": -0.02, "rev-vdW-DF2": 0.03, "RPBE": 0.21, "ωB97M-V": 0.01}, "agreement": "The 4 methods with dispersion lie on both sides of zero, and span 0.06 eV. RPBE, without dispersion, has the same sign as r²SCAN+rVV10."}, {"quantity": "energy of the whole removal from this site by that reagent", "definition": "[the starting surface] + 3 Si(CH₃)₃(OCH₃) → [the surface without its Y atom and 3 F] + Y(OCH₃)₃ + 3 SiF(CH₃)₃", "eV": {"r²SCAN+rVV10": 8.7, "HSE06-D3(BJ)": 8.44, "rev-vdW-DF2": 7.85, "RPBE": 5.86, "ωB97M-V": 9.02}, "agreement": "The 4 methods with dispersion agree on the sign, and span 1.17 eV, or 13% of r²SCAN+rVV10's value. RPBE, without dispersion, has the same sign as r²SCAN+rVV10."}], "states": {"about": "All of these are r²SCAN+rVV10's, unless a key names another method. An atom's number is its place in the cell, and a bonded neighbour is any atom within about 1.3 times the sum of the covalent radii. A slab's gap and edges are those of the whole thin slab at its k-points, surface states and underside included, so they aren't the material's own. Where a molecule has no bound empty level, its LUMO is a state of its box. The dipole is the whole cell's, and is positive where its positive end is on top. Numbers differ from state to state. Positions are those of the reacting atom, its ligands and their bonded neighbours, or of the atoms around a vacancy, with the vacuum along +z.", "each": [{"state": "the starting surface", "formula": "Y₄₈O₆₆F₁₂", "bonded_neighbours_Å": {"Y102": "O86 2.19, O85 2.19, O84 2.19, F121 2.33, F123 2.33, F122 2.33"}, "bonds_that_tie_it_to_the_surface_Å": {"Y102": [2.19, 2.19, 2.19, 2.33, 2.33, 2.33]}, "bader_charges_e": {"Y102": 2.26}, "gap_eV": {"r²SCAN+rVV10": 4.25, "HSE06-D3(BJ)": 5.17}, "band_edges_from_the_vacuum_eV": {"r²SCAN+rVV10": {"highest_filled": -6.06, "lowest_empty": -1.8}, "HSE06-D3(BJ)": {"highest_filled": -6.75, "lowest_empty": -1.59}}, "dipole_e_Å": 0.07, "positions_Å": "O84 9.13 14.06 12.33; O85 7.61 10.98 12.33; O86 5.71 13.84 12.33; Y102 7.48 12.96 13.26; F121 7.43 14.99 14.40; F122 9.27 11.99 14.40; F123 5.75 11.90 14.40"}, {"state": "the surface with 2 OCH₃ on its Y atom and 2 F fewer", "formula": "Y₄₈C₂H₆O₆₈F₁₀", "bonded_neighbours_Å": {"Y102": "O86 2.19, O84 2.20, O85 2.21, O130 2.38, O125 2.38, F121 2.34"}, "bonds_that_tie_it_to_the_surface_Å": {"Y102": [2.19, 2.2, 2.21, 2.34]}, "ligands'_bonds_to_metal_atoms_Å": ["OCH₃: O125–Y101 2.44, O125–Y102 2.38, O125–Y111 2.46", "OCH₃: O130–Y99 2.44, O130–Y102 2.38, O130–Y109 2.47"], "rise_from_its_starting_place_Å": 0.0, "bader_charges_e": {"Y102": 2.23, "O125": -1.31, "O130": -1.31, "sum over the ligands": -1.59}, "gap_eV": {"r²SCAN+rVV10": 4.22, "HSE06-D3(BJ)": 5.14}, "dipole_e_Å": 0.37}, {"state": "the surface with 3 OCH₃ on its Y atom and 3 F fewer", "formula": "Y₄₈C₃H₉O₆₉F₉", "bonded_neighbours_Å": {"Y102": "O85 2.20, O84 2.20, O86 2.20, O124 2.39, O134 2.39, O129 2.39"}, "bonds_that_tie_it_to_the_surface_Å": {"Y102": [2.2, 2.2, 2.2]}, "ligands'_bonds_to_metal_atoms_Å": ["OCH₃: O124–Y101 2.45, O124–Y102 2.39, O124–Y111 2.46", "OCH₃: O129–Y99 2.45, O129–Y102 2.39, O129–Y109 2.46", "OCH₃: O134–Y100 2.45, O134–Y102 2.39, O134–Y110 2.46"], "rise_from_its_starting_place_Å": 0.03, "bader_charges_e": {"Y102": 2.23, "O124": -1.31, "O129": -1.31, "O134": -1.31, "sum over the ligands": -2.39}, "gap_eV": {"r²SCAN+rVV10": 4.21, "HSE06-D3(BJ)": 5.12}, "band_edges_from_the_vacuum_eV": {"r²SCAN+rVV10": {"highest_filled": -5.65, "lowest_empty": -1.44}, "HSE06-D3(BJ)": {"highest_filled": -6.34, "lowest_empty": -1.21}}, "dipole_e_Å": 0.5, "positions_Å": "O84 9.13 14.07 12.33; O85 7.62 10.98 12.33; O86 5.70 13.82 12.32; Y99 5.63 9.86 13.19; Y100 11.09 12.90 13.19; Y101 5.73 16.11 13.19; Y102 7.48 12.96 13.28; Y109 3.84 13.10 13.54; Y110 9.18 9.73 13.54; Y111 9.43 16.04 13.54; O124 7.44 14.99 14.54; C125 7.11 15.19 15.91; H126 7.59 14.43 16.54; H127 7.44 16.17 16.26; H128 6.02 15.13 16.07; O129 5.74 11.90 14.54; C130 5.74 11.53 15.91; H131 4.73 11.30 16.26; H132 6.36 10.63 16.08; H133 6.14 12.33 16.54; O134 9.27 11.98 14.54; C135 9.59 12.18 15.91; H136 8.69 12.15 16.54; H137 10.28 11.41 16.27; H138 10.07 13.16 16.06"}, {"state": "CH₃OH", "formula": "CH₄O", "bonded_neighbours_Å": {"H1": "O2 0.96"}, "bader_charges_e": {"H1": 0.56, "O2": -1.11}}, {"state": "HF", "formula": "HF", "bonded_neighbours_Å": {"H1": "F2 0.92"}, "bader_charges_e": {"H1": 0.72, "F2": -0.72}}, {"state": "the surface without its Y atom and 3 F", "formula": "Y₄₇O₆₆F₉", "other_starts_relaxed_by_dft_lie_higher_by_eV": [0.17, 0.38, 0.61], "bonded_neighbours_Å": {"O85": "Y109 2.07, Y61 2.15, Y99 2.30", "O84": "Y110 2.07, Y59 2.15, Y100 2.30", "O86": "Y108 2.07, Y60 2.15, Y101 2.31", "F121": "Y109 2.23, Y100 2.24", "F122": "Y108 2.23, Y99 2.24", "F120": "Y110 2.23, Y101 2.24", "Y110": "O84 2.07, O117 2.23, O88 2.24, O92 2.28, F120 2.23", "Y108": "O86 2.07, O119 2.23, O89 2.23, O90 2.28, F122 2.23"}, "gap_eV": {"r²SCAN+rVV10": 3.64, "HSE06-D3(BJ)": 4.48}, "dipole_e_Å": 0.29, "positions_Å": "O84 9.35 14.15 12.23; O85 7.58 10.74 12.23; O86 5.52 13.98 12.23; Y108 4.05 13.18 13.46; Y110 9.39 15.81 13.46; F120 7.50 15.48 14.60; F121 9.66 11.68 14.60; F122 5.29 11.71 14.60"}, {"state": "Y(OCH₃)₃", "formula": "YC₃H₉O₃", "bonded_neighbours_Å": {"Y1": "O2 2.03, O12 2.03, O7 2.03"}, "bader_charges_e": {"Y1": 2.23, "O2": -1.31, "O7": -1.31, "O12": -1.31}, "homo_lumo_gap_eV": {"r²SCAN+rVV10": 4.2, "HSE06-D3(BJ)": 4.97}, "positions_Å": "Y1 8.10 9.60 9.79; O2 8.16 8.33 8.21; C3 8.20 7.45 7.13; H4 7.91 6.44 7.43; H5 7.51 7.77 6.33; H6 9.20 7.40 6.70; O7 8.68 11.54 9.56; C8 9.09 12.86 9.38; H9 9.46 13.03 8.36; H10 8.26 13.55 9.56; H11 9.90 13.12 10.08; O12 7.53 8.93 11.62; C13 7.15 8.46 12.87; H14 7.76 8.91 13.67; H15 6.10 8.70 13.09; H16 7.27 7.37 12.95"}, {"state": "YF₃", "formula": "YF₃", "bonded_neighbours_Å": {"Y1": "F2 1.99, F4 1.99, F3 1.99"}, "bader_charges_e": {"Y1": 2.32, "F4": -0.77}}, {"state": "Si(CH₃)₃(OCH₃)", "formula": "SiC₄H₁₂O", "bonded_neighbours_Å": {"Si1": "O14 1.65, C6 1.86, C10 1.87, C2 1.87"}, "bader_charges_e": {"Si1": 3.05, "C10": -0.73, "O14": -1.42}}, {"state": "SiF(CH₃)₃", "formula": "SiC₃H₉F", "bonded_neighbours_Å": {"Si1": "F2 1.61, C11 1.86, C3 1.86, C7 1.86"}, "bader_charges_e": {"Si1": 3.06, "F2": -0.88, "C11": -0.75}}]}, "run_times": ["r²SCAN+rVV10 relaxation in our DFT code, with the learned potential PET-MAD choosing the steps, 9 runs (122 to 138 atoms): 54 to 110 s each on 16 vCPUs (AMD EPYC, AMD EPYC 9755, Intel Xeon).", "r²SCAN+rVV10 single point in our DFT code, with a search for lower electronic states, 9 runs (122 to 138 atoms): 121 to 341 s each on 16 vCPUs (AMD EPYC, AMD EPYC 9755, Intel Xeon, Intel Xeon 6975P-C).", "search for low forms with the learned potential PET-MAD and D3(BJ), 9 runs (122 to 138 atoms): 1,302 to 3,723 s each on 16 vCPUs (AMD EPYC, Intel Xeon).", "search for low forms with the learned potential PET-MAD and D3(BJ) (126 atoms): 2,419 s on 32 vCPUs (AMD EPYC).", "rev-vdW-DF2 single point in our DFT code, with a search for lower electronic states, 4 runs (122 to 138 atoms): 57 to 274 s each on 16 vCPUs (AMD EPYC, AMD EPYC 9755, Intel Xeon).", "RPBE single point in our DFT code, with a search for lower electronic states, 4 runs (122 to 138 atoms): 64 to 110 s each on 16 vCPUs (AMD EPYC, AMD EPYC 9755, Intel Xeon).", "HSE06-D3(BJ) single point in our DFT code, with a search for lower electronic states (126 atoms): 28 s on one H200.", "ωB97M-V single point in our DFT code, with a search for lower electronic states (126 atoms): 46 s on one H200.", "HSE06-D3(BJ) single point in our DFT code, with a search for lower electronic states, 3 runs (122 to 138 atoms): 22 to 25 s each on one H100.", "ωB97M-V single point in our DFT code, with a search for lower electronic states, 3 runs (122 to 138 atoms): 52 to 58 s each on one H100.", "search for a molecule's low forms with the learned potential OrbMol-v2, 6 runs (2 to 18 atoms): 9 to 56 s each on 8 vCPUs (AMD EPYC, Intel Xeon).", "r²SCAN+rVV10 relaxation of a molecule in our DFT code, with the learned potential OrbMol-v2 choosing the steps, 6 runs (2 to 18 atoms): 12 to 95 s each on 16 vCPUs (AMD EPYC, Intel Xeon).", "r²SCAN+rVV10 single point of a molecule in our DFT code, with a search for lower electronic states, 5 runs (2 to 18 atoms): 32 to 57 s each on 8 vCPUs (AMD EPYC).", "rev-vdW-DF2 single point of a molecule in our DFT code, with a search for lower electronic states, 5 runs (2 to 18 atoms): 18 to 36 s each on 8 vCPUs (AMD EPYC).", "RPBE single point of a molecule in our DFT code, with a search for lower electronic states, 5 runs (2 to 18 atoms): 9 to 18 s each on 8 vCPUs (AMD EPYC).", "HSE06-D3(BJ) single point of a molecule in our DFT code, with a search for lower electronic states, 4 runs (2 to 14 atoms): 19 to 38 s each on 8 vCPUs (AMD EPYC).", "ωB97M-V single point of a molecule in our DFT code, with a search for lower electronic states, 3 runs (2 to 6 atoms): 66 to 103 s each on 8 vCPUs (AMD EPYC).", "r²SCAN+rVV10 single point of a molecule in our DFT code, with a search for lower electronic states (16 atoms): 92 s on 16 vCPUs (Intel Xeon).", "rev-vdW-DF2 single point of a molecule in our DFT code, with a search for lower electronic states (16 atoms): 100 s on 16 vCPUs (Intel Xeon).", "RPBE single point of a molecule in our DFT code, with a search for lower electronic states (16 atoms): 37 s on 16 vCPUs (Intel Xeon).", "HSE06-D3(BJ) single point of a molecule in our DFT code, with a search for lower electronic states (16 atoms): 88 s on 16 vCPUs (Intel Xeon).", "ωB97M-V single point of a molecule in our DFT code, with a search for lower electronic states (16 atoms): 138 s on 16 vCPUs (AMD EPYC).", "HSE06-D3(BJ) single point of a molecule in our DFT code, with a search for lower electronic states (18 atoms): 10 s on one H200.", "ωB97M-V single point of a molecule in our DFT code, with a search for lower electronic states, 2 runs (14 to 18 atoms): 18 to 20 s each on one H200.", "a run of our DFT code that needed more memory (14 atoms): 55 s on 8 vCPUs (AMD EPYC)."]}